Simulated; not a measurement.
{"material": "amorphous Si₀.₇Hf₀.₃O₁.₇₁N₀.₁₉ on AlGaAs₂", "family": "amorphous insulators on silicon, germanium and other cubic channels", "design": {"channel": "AlGaAs2", "host": "Si", "guest": "Hf", "share": 0.3, "nitrogen": 0.1}, "what": "one periodic stack of amorphous Si₀.₇Hf₀.₃O₁.₇₁N₀.₁₉ and AlGaAs₂(001), with two interfaces", "formula": "Al24Ga24Hf15As40N10O97Si35", "method": "A stack is periodic, with two abrupt interfaces on AlGaAs₂(001), and has no native oxide, interlayer, hydrogen or fixed charge. Both of the channel's faces end in Al and Ga. The insulator has just enough extra anions to take the electrons of the faces' cut bonds. The channel is an unstrained, ordered cell of eight atoms, and not a random alloy. The insulator was melted and quenched between the faces by the learned potential PET-MAD, with every mass set to 25 u, under restraints that keep the channel whole, its back bonds free of anions, the anions apart and the film unpolarised. Then r²SCAN relaxed it for up to about eight steps at one k-point, with the channel's inner planes held, and lined up the two sides by the potentials at their atoms. The insulator's edges are medians over 6 cells of the glass alone, which PET-MAD quenched and r²SCAN relaxed. They are from PBE0 with 1/ε∞ of exact exchange, in one snapshot of PET-MAD's zero-point and 300 K vibrations. The channel's edges are HSE06's at r²SCAN's lattice, with the valence edge raised as spin–orbit coupling raises r²SCAN's. The code is our DFT code, but for the channel's lattice and spin–orbit shift and the glass's ε∞, which are VASP's.", "check_against_measurements": {"summary": "This method failed its check, against internal photoemission from one group on 12 channels and photoemission from seven groups on silicon. Between channels, a change in the insulator's conduction edge over the channel's valence edge was 0.68 eV off (root mean square), where 0.5 was allowed and predicting no change gives 0.70. A change of insulator was 0.69 eV off for electrons, against 0.64, and 0.87 for holes, against 0.92. Without silica, both were about twice as far off as predicting no change. Against internal photoemission, the conduction edges of insulators other than silica lay 0.5 eV too low on silicon, on average, and 0.5 eV too high on germanium. Barriers for holes were 0.7 eV too high on average, and Al₂O₃'s and HfO₂'s on silicon 0.9 to 2.3 eV too high. Nine of the alloy channels weren't compared, SiGe among them. The channel's gap, which the barrier for electrons subtracts, is unchecked, as are the density, the permittivity and the bonds.", "properties": {}}, "caveats": ["The potential feels no long-range field, and it sets where the ions near the interface end up, and so the interface's dipole. Melting eight pairs again in r²SCAN moved their mean barriers by up to 0.7 eV, and the standard errors leave that out.", "A stack has a gap if r²SCAN gives it over 0.3 eV at its one k-point. The others are averaged in, and the mean is unsound if they are the majority.", "By our own rule, a cell is partly crystallised if its cations' strongest Bragg peak is over half a perfect crystal's. Glassy ones have 0.15 to 0.4 of it, and some lie between.", "The hybrid's gaps of these glasses can miss those of real films by about 2 eV either way. Silica's is 9.9 eV against a measured 8.9 (Afanas'ev and Stesmans, 2000)."], "this_stack": {"electron_barrier_ev": 2.389, "hole_barrier_ev": 3.467, "r2scan_gap_at_one_k_point_ev": 2.088}, "mean_of_all_stacks": {"electron_barrier_ev": 2.108, "hole_barrier_ev": 3.747, "percent_with_a_gap": 100.0}, "partly_crystallised": false, "strongest_bragg_peak_of_the_cations": 0.174, "mean_atom_of_the_channel_faces": {"bonds_to_insulator_anions": 1.938, "bonds_to_insulator_cations": 0.062, "bonds_along_the_face": 0.0, "share_with_under_four_bonds": 0.125}, "largest_force_left_ev_angstrom": 0.079, "quench_ps": 13.8, "structure_from_learned_potential": {"lattice_angstrom": [[11.347, 0.0, 0.0], [0.0, 11.347, 0.0], [0.0, 0.0, 33.269]], "sites_fractional": [["Al", 0.0347, 0.068, 0.4342], ["Ga", 0.269, 0.2513, 0.4273], ["Al", 0.0277, 0.5058, 0.4299], ["Ga", 0.2457, 0.7407, 0.418], ["Al", 0.5536, 0.0158, 0.4328], ["Ga", 0.7541, 0.2562, 0.4183], ["Al", 0.4622, 0.4777, 0.4324], ["Ga", 0.7665, 0.7474, 0.4054], ["As", 0.1391, 0.378, 0.3841], ["As", 0.3937, 0.1135, 0.3889], ["As", 0.1179, 0.8899, 0.3889], ["As", 0.3789, 0.6166, 0.3816], ["As", 0.6191, 0.3899, 0.3863], ["As", 0.8944, 0.138, 0.3802], ["As", 0.6245, 0.8786, 0.3802], ["As", 0.8952, 0.607, 0.3792], ["Al", 0.0124, 0.2625, 0.3396], ["Ga", 0.2552, 0.0008, 0.3443], ["Al", 0.0078, 0.7574, 0.3414], ["Ga", 0.2503, 0.5009, 0.3392], ["Al", 0.5025, 0.249, 0.3435], ["Ga", 0.7594, 0.0093, 0.3402], ["Al", 0.4984, 0.7486, 0.3398], ["Ga", 0.7491, 0.4974, 0.3399], ["As", 0.1246, 0.125, 0.2984], ["As", 0.3754, 0.375, 0.2984], ["As", 0.1246, 0.625, 0.2984], ["As", 0.3754, 0.875, 0.2984], ["As", 0.6246, 0.125, 0.2984], ["As", 0.8754, 0.375, 0.2984], ["As", 0.6246, 0.625, 0.2984], ["As", 0.8754, 0.875, 0.2984], ["Al", 0.0, 0.0, 0.2558], ["Ga", 0.25, 0.25, 0.2558], ["Al", 0.0, 0.5, 0.2558], ["Ga", 0.25, 0.75, 0.2558], ["Al", 0.5, 0.0, 0.2558], ["Ga", 0.75, 0.25, 0.2558], ["Al", 0.5, 0.5, 0.2558], ["Ga", 0.75, 0.75, 0.2558], ["As", 0.1246, 0.375, 0.2132], ["As", 0.3754, 0.125, 0.2132], ["As", 0.1246, 0.875, 0.2132], ["As", 0.3754, 0.625, 0.2132], ["As", 0.6246, 0.375, 0.2132], ["As", 0.8754, 0.125, 0.2132], ["As", 0.6246, 0.875, 0.2132], ["As", 0.8754, 0.625, 0.2132], ["Al", 0.0, 0.25, 0.1705], ["Ga", 0.25, 0.0, 0.1705], ["Al", 0.0, 0.75, 0.1705], ["Ga", 0.25, 0.5, 0.1705], ["Al", 0.5, 0.25, 0.1705], ["Ga", 0.75, 0.0, 0.1705], ["Al", 0.5, 0.75, 0.1705], ["Ga", 0.75, 0.5, 0.1705], ["As", 0.1246, 0.125, 0.1279], ["As", 0.3754, 0.375, 0.1279], ["As", 0.1246, 0.625, 0.1279], ["As", 0.3754, 0.875, 0.1279], ["As", 0.6246, 0.125, 0.1279], ["As", 0.8754, 0.375, 0.1279], ["As", 0.6246, 0.625, 0.1279], ["As", 0.8754, 0.875, 0.1279], ["Al", 0.0045, 0.9954, 0.0862], ["Ga", 0.2508, 0.2482, 0.0836], ["Al", 0.9985, 0.4979, 0.0846], ["Ga", 0.2497, 0.7544, 0.0833], ["Al", 0.4928, 0.0018, 0.0842], ["Ga", 0.7505, 0.2533, 0.0849], ["Al", 0.5005, 0.4994, 0.084], ["Ga", 0.7442, 0.7536, 0.0876], ["As", 0.1157, 0.3634, 0.0416], ["As", 0.3727, 0.1233, 0.0373], ["As", 0.1239, 0.8773, 0.0376], ["As", 0.3775, 0.6298, 0.0407], ["As", 0.6298, 0.3817, 0.0399], ["As", 0.8932, 0.1335, 0.0478], ["As", 0.6092, 0.8631, 0.0443], ["As", 0.8735, 0.6372, 0.046], ["Al", 0.0182, 0.237, 0.9843], ["Ga", 0.2198, 0.0263, 0.9917], ["Al", 0.0003, 0.7398, 0.998], ["Ga", 0.2327, 0.5104, 0.0055], ["Al", 0.4875, 0.2708, 0.9982], ["Ga", 0.7523, 0.9991, 0.0222], ["Al", 0.5153, 0.7281, 0.9911], ["Ga", 0.735, 0.5447, 0.0009], ["O", 0.6634, 0.1025, 0.5372], ["O", 0.7052, 0.4357, 0.7749], ["O", 0.1879, 0.591, 0.5271], ["O", 0.9376, 0.1263, 0.5886], ["Hf", 0.0396, 0.2615, 0.7988], ["Si", 0.2425, 0.4512, 0.8237], ["O", 0.2466, 0.3101, 0.9111], ["N", 0.2014, 0.466, 0.5982], ["Hf", 0.8589, 0.1346, 0.8572], ["O", 0.9801, 0.2611, 0.5246], ["O", 0.6949, 0.5701, 0.5723], ["O", 0.2488, 0.9546, 0.9391], ["O", 0.8786, 0.2089, 0.9647], ["O", 0.1151, 0.1268, 0.9639], ["N", 0.0473, 0.1795, 0.8615], ["Si", 0.224, 0.3136, 0.6034], ["O", 0.1867, 0.1503, 0.7847], ["O", 0.4952, 0.4102, 0.7473], ["Si", 0.6165, 0.2421, 0.9137], ["O", 0.477, 0.8159, 0.5788], ["O", 0.9314, 0.8076, 0.9585], ["O", 0.1514, 0.1552, 0.4462], ["Si", 0.1991, 0.2031, 0.7367], ["Si", 0.8211, 0.0971, 0.9431], ["O", 0.9239, 0.715, 0.6675], ["Si", 0.7524, 0.8608, 0.8496], ["O", 0.4699, 0.0191, 0.5601], ["Si", 0.0362, 0.1682, 0.556], ["O", 0.4492, 0.4354, 0.9115], ["O", 0.7057, 0.9245, 0.5936], ["Si", 0.9045, 0.5925, 0.6436], ["O", 0.4954, 0.2937, 0.6703], ["O", 0.8268, 0.8007, 0.887], ["O", 0.5701, 0.223, 0.9586], ["O", 0.393, 0.8767, 0.8839], ["O", 0.6242, 0.6325, 0.9764], ["O", 0.2196, 0.9347, 0.769], ["O", 0.5388, 0.5967, 0.7991], ["O", 0.6677, 0.1224, 0.4357], ["O", 0.9015, 0.3765, 0.788], ["O", 0.4247, 0.6026, 0.7071], ["O", 0.5949, 0.963, 0.4808], ["Si", 0.4589, 0.6925, 0.6727], ["N", 0.9175, 0.022, 0.9134], ["Si", 0.5363, 0.1497, 0.5535], ["O", 0.917, 0.5995, 0.5943], ["O", 0.7958, 0.2627, 0.4777], ["N", 0.0636, 0.5403, 0.9037], ["O", 0.5133, 0.5837, 0.4663], ["O", 0.9009, 0.3356, 0.8868], ["O", 0.0679, 0.8688, 0.7091], ["O", 0.2632, 0.5199, 0.9454], ["Si", 0.1405, 0.4574, 0.6476], ["O", 0.7919, 0.9073, 0.5191], ["O", 0.8187, 0.9789, 0.8367], ["Hf", 0.7573, 0.2503, 0.7769], ["O", 0.0705, 0.6009, 0.9843], ["O", 0.1135, 0.6204, 0.4498], ["O", 0.1951, 0.9943, 0.8472], ["Hf", 0.4588, 0.2215, 0.8287], ["O", 0.417, 0.9806, 0.6355], ["O", 0.6981, 0.2132, 0.7216], ["N", 0.5523, 0.646, 0.6333], ["O", 0.8078, 0.769, 0.4563], ["O", 0.0425, 0.3727, 0.9551], ["O", 0.3118, 0.3962, 0.5323], ["Si", 0.4411, 0.6848, 0.6004], ["Si", 0.6501, 0.5412, 0.6207], ["O", 0.0059, 0.499, 0.6549], ["O", 0.6471, 0.7189, 0.745], ["Hf", 0.8643, 0.978, 0.6101], ["O", 0.5236, 0.6875, 0.8783], ["O", 0.2208, 0.5035, 0.6835], ["O", 0.6656, 0.3766, 0.9069], ["Si", 0.9338, 0.8375, 0.6948], ["Si", 0.2744, 0.5161, 0.5565], ["O", 0.285, 0.744, 0.4718], ["N", 0.7274, 0.7736, 0.809], ["O", 0.2408, 0.7269, 0.9161], ["Si", 0.3279, 0.8382, 0.9255], ["O", 0.3517, 0.7158, 0.6372], ["Si", 0.2033, 0.5946, 0.9034], ["Hf", 0.1065, 0.8951, 0.5518], ["Si", 0.2496, 0.0285, 0.805], ["O", 0.3649, 0.292, 0.6056], ["O", 0.904, 0.1538, 0.7922], ["O", 0.5786, 0.4206, 0.6134], ["O", 0.623, 0.8966, 0.8685], ["O", 0.979, 0.8693, 0.5888], ["O", 0.0557, 0.8644, 0.8936], ["O", 0.7421, 0.0081, 0.9689], ["Hf", 0.5262, 0.2116, 0.7221], ["N", 0.8721, 0.6124, 0.7636], ["O", 0.3203, 0.3315, 0.8267], ["O", 0.4225, 0.8045, 0.9596], ["Si", 0.836, 0.5665, 0.5566], ["Hf", 0.6187, 0.9094, 0.5436], ["O", 0.9552, 0.4251, 0.4655], ["O", 0.8885, 0.9441, 0.6663], ["O", 0.541, 0.4081, 0.5178], ["Si", 0.3348, 0.3934, 0.9357], ["Si", 0.7907, 0.7317, 0.7621], ["O", 0.7292, 0.23, 0.8348], ["O", 0.3673, 0.356, 0.9812], ["Si", 0.3942, 0.9337, 0.5914], ["O", 0.4495, 0.2073, 0.5209], ["O", 0.5643, 0.2046, 0.5965], ["Si", 0.1814, 0.9459, 0.7218], ["N", 0.3822, 0.3519, 0.4555], ["Hf", 0.7613, 0.0724, 0.4848], ["O", 0.4742, 0.0495, 0.7084], ["Hf", 0.8032, 0.4677, 0.8943], ["Si", 0.8952, 0.3488, 0.5001], ["Si", 0.4984, 0.3055, 0.6232], ["O", 0.1579, 0.2226, 0.574], ["O", 0.8508, 0.8328, 0.734], ["O", 0.3233, 0.27, 0.7286], ["O", 0.1547, 0.3118, 0.6467], ["O", 0.2639, 0.9087, 0.5773], ["Si", 0.9265, 0.8674, 0.9142], ["O", 0.5666, 0.2118, 0.782], ["Si", 0.5048, 0.8217, 0.861], ["Hf", 0.4625, 0.5335, 0.864], ["O", 0.1073, 0.4054, 0.8325], ["Hf", 0.5484, 0.5791, 0.5223], ["O", 0.9172, 0.0385, 0.4657], ["O", 0.8437, 0.4403, 0.5344], ["O", 0.4881, 0.809, 0.8117], ["O", 0.7689, 0.5403, 0.6479], ["Hf", 0.08, 0.3378, 0.8906], ["N", 0.4049, 0.5976, 0.5616], ["O", 0.5154, 0.2007, 0.8832], ["O", 0.1686, 0.0866, 0.7106], ["Si", 0.7841, 0.7713, 0.5025], ["O", 0.499, 0.8224, 0.6874], ["O", 0.7991, 0.5278, 0.8397], ["N", 0.2811, 0.5508, 0.8609], ["O", 0.5341, 0.4042, 0.8283], ["Hf", 0.3299, 0.4637, 0.7272], ["O", 0.8593, 0.6694, 0.5242], ["O", 0.0972, 0.2995, 0.7424], ["Si", 0.4185, 0.3407, 0.5048], ["Si", 0.568, 0.461, 0.7847], ["O", 0.8618, 0.5253, 0.9516], ["O", 0.2898, 0.9012, 0.6947], ["Si", 0.4217, 0.9421, 0.6833], ["O", 0.0835, 0.7852, 0.5078], ["O", 0.6462, 0.7422, 0.5183], ["Si", 0.1682, 0.6829, 0.4906], ["Si", 0.8334, 0.5047, 0.7924], ["O", 0.383, 0.0722, 0.8109], ["O", 0.7324, 0.1528, 0.908], ["Si", 0.0082, 0.5145, 0.9504], ["Hf", 0.1093, 0.0296, 0.8979], ["O", 0.2609, 0.5058, 0.7791], ["Si", 0.5927, 0.7327, 0.7901], ["O", 0.0776, 0.051, 0.532]]}, "structure_after_r2scan": {"lattice_angstrom": [[11.347, 0.0, 0.0], [0.0, 11.347, 0.0], [0.0, 0.0, 33.269]], "sites_fractional": [["Al", 0.0255, 0.0674, 0.4353], ["Ga", 0.261, 0.2517, 0.4285], ["Al", 0.0187, 0.5079, 0.4299], ["Ga", 0.2419, 0.7404, 0.4191], ["Al", 0.5469, 0.0145, 0.4327], ["Ga", 0.749, 0.254, 0.4188], ["Al", 0.4576, 0.4763, 0.4332], ["Ga", 0.758, 0.7479, 0.4063], ["As", 0.1342, 0.3794, 0.3852], ["As", 0.3885, 0.1157, 0.3898], ["As", 0.1156, 0.8894, 0.3899], ["As", 0.3748, 0.6168, 0.3827], ["As", 0.6159, 0.3886, 0.387], ["As", 0.8906, 0.1385, 0.3808], ["As", 0.6199, 0.8796, 0.3799], ["As", 0.8894, 0.6106, 0.3799], ["Al", 0.0108, 0.2619, 0.3398], ["Ga", 0.2534, 0.0001, 0.3445], ["Al", 0.0071, 0.7574, 0.3416], ["Ga", 0.2481, 0.4995, 0.3396], ["Al", 0.5006, 0.2475, 0.3436], ["Ga", 0.7583, 0.0084, 0.3404], ["Al", 0.496, 0.7467, 0.34], ["Ga", 0.7472, 0.4965, 0.3401], ["As", 0.1246, 0.125, 0.2984], ["As", 0.3754, 0.375, 0.2984], ["As", 0.1246, 0.625, 0.2984], ["As", 0.3754, 0.875, 0.2984], ["As", 0.6246, 0.125, 0.2984], ["As", 0.8754, 0.375, 0.2984], ["As", 0.6246, 0.625, 0.2984], ["As", 0.8754, 0.875, 0.2984], ["Al", 0.0, 0.0, 0.2558], ["Ga", 0.25, 0.25, 0.2558], ["Al", 0.0, 0.5, 0.2558], ["Ga", 0.25, 0.75, 0.2558], ["Al", 0.5, 0.0, 0.2558], ["Ga", 0.75, 0.25, 0.2558], ["Al", 0.5, 0.5, 0.2558], ["Ga", 0.75, 0.75, 0.2558], ["As", 0.1246, 0.375, 0.2132], ["As", 0.3754, 0.125, 0.2132], ["As", 0.1246, 0.875, 0.2132], ["As", 0.3754, 0.625, 0.2132], ["As", 0.6246, 0.375, 0.2132], ["As", 0.8754, 0.125, 0.2132], ["As", 0.6246, 0.875, 0.2132], ["As", 0.8754, 0.625, 0.2132], ["Al", 0.0, 0.25, 0.1705], ["Ga", 0.25, 0.0, 0.1705], ["Al", 0.0, 0.75, 0.1705], ["Ga", 0.25, 0.5, 0.1705], ["Al", 0.5, 0.25, 0.1705], ["Ga", 0.75, 0.0, 0.1705], ["Al", 0.5, 0.75, 0.1705], ["Ga", 0.75, 0.5, 0.1705], ["As", 0.1246, 0.125, 0.1279], ["As", 0.3754, 0.375, 0.1279], ["As", 0.1246, 0.625, 0.1279], ["As", 0.3754, 0.875, 0.1279], ["As", 0.6246, 0.125, 0.1279], ["As", 0.8754, 0.375, 0.1279], ["As", 0.6246, 0.625, 0.1279], ["As", 0.8754, 0.875, 0.1279], ["Al", 0.0043, 0.9951, 0.0859], ["Ga", 0.2511, 0.2476, 0.0838], ["Al", 0.9981, 0.498, 0.0846], ["Ga", 0.2502, 0.753, 0.0835], ["Al", 0.4927, 0.0013, 0.0843], ["Ga", 0.7495, 0.2535, 0.0851], ["Al", 0.5002, 0.4993, 0.0839], ["Ga", 0.7442, 0.7536, 0.0878], ["As", 0.1132, 0.3603, 0.0417], ["As", 0.3703, 0.1209, 0.0375], ["As", 0.1223, 0.8739, 0.0377], ["As", 0.3756, 0.6275, 0.0406], ["As", 0.6288, 0.3804, 0.0396], ["As", 0.8917, 0.1336, 0.0474], ["As", 0.6077, 0.8609, 0.0446], ["As", 0.8708, 0.6353, 0.0463], ["Al", 0.0106, 0.2319, 0.9852], ["Ga", 0.2165, 0.0233, 0.9922], ["Al", 0.9983, 0.7358, 0.9981], ["Ga", 0.2299, 0.5065, 0.0061], ["Al", 0.4842, 0.2689, 0.9989], ["Ga", 0.7492, 0.9984, 0.0223], ["Al", 0.514, 0.7267, 0.9921], ["Ga", 0.734, 0.5418, 0.0004], ["O", 0.6443, 0.1073, 0.5375], ["O", 0.7009, 0.4331, 0.7715], ["O", 0.1693, 0.601, 0.5296], ["O", 0.9254, 0.1326, 0.588], ["Hf", 0.0294, 0.2589, 0.7997], ["Si", 0.2363, 0.4563, 0.8249], ["O", 0.2354, 0.3022, 0.9124], ["N", 0.1876, 0.4719, 0.5998], ["Hf", 0.8484, 0.1255, 0.8566], ["O", 0.9757, 0.271, 0.5254], ["O", 0.6842, 0.572, 0.5727], ["O", 0.2469, 0.9521, 0.9403], ["O", 0.8743, 0.2031, 0.9634], ["O", 0.1093, 0.1225, 0.9645], ["N", 0.034, 0.1769, 0.8626], ["Si", 0.2111, 0.3202, 0.6049], ["O", 0.1845, 0.1578, 0.7868], ["O", 0.4866, 0.4056, 0.7479], ["Si", 0.6125, 0.2405, 0.9144], ["O", 0.4605, 0.8218, 0.5805], ["O", 0.9331, 0.8016, 0.9575], ["O", 0.1433, 0.1543, 0.447], ["Si", 0.1902, 0.2049, 0.7377], ["Si", 0.8147, 0.0912, 0.9427], ["O", 0.9161, 0.7218, 0.667], ["Si", 0.7479, 0.8481, 0.8504], ["O", 0.453, 0.0247, 0.5625], ["Si", 0.0268, 0.1745, 0.5564], ["O", 0.4399, 0.4226, 0.9119], ["O", 0.6932, 0.9341, 0.5949], ["Si", 0.8938, 0.5982, 0.6442], ["O", 0.4829, 0.2993, 0.6711], ["O", 0.831, 0.7893, 0.8857], ["O", 0.5681, 0.2222, 0.9595], ["O", 0.3875, 0.8611, 0.8851], ["O", 0.6219, 0.6305, 0.9772], ["O", 0.2075, 0.9393, 0.7731], ["O", 0.5286, 0.5906, 0.7977], ["O", 0.6621, 0.1199, 0.4356], ["O", 0.8944, 0.3737, 0.7884], ["O", 0.4198, 0.6023, 0.7071], ["O", 0.5821, 0.9651, 0.4817], ["Si", 0.4499, 0.6943, 0.6729], ["N", 0.9095, 0.0142, 0.9133], ["Si", 0.5188, 0.1552, 0.5546], ["O", 0.9059, 0.6023, 0.5947], ["O", 0.7861, 0.2633, 0.4797], ["N", 0.0562, 0.5381, 0.905], ["O", 0.5115, 0.5813, 0.4671], ["O", 0.8918, 0.3427, 0.8856], ["O", 0.0578, 0.8713, 0.712], ["O", 0.2573, 0.5133, 0.946], ["Si", 0.1283, 0.463, 0.6494], ["O", 0.7772, 0.9121, 0.5209], ["O", 0.8072, 0.9699, 0.8371], ["Hf", 0.7509, 0.2457, 0.7758], ["O", 0.0645, 0.5948, 0.9855], ["O", 0.1052, 0.6205, 0.4506], ["O", 0.2007, 0.0075, 0.851], ["Hf", 0.4648, 0.2234, 0.829], ["O", 0.3927, 0.9822, 0.6374], ["O", 0.692, 0.2114, 0.7196], ["N", 0.541, 0.6513, 0.6326], ["O", 0.7888, 0.7753, 0.4577], ["O", 0.0327, 0.3688, 0.9561], ["O", 0.2921, 0.4037, 0.5324], ["Si", 0.4263, 0.6889, 0.601], ["Si", 0.6398, 0.5467, 0.6211], ["O", 0.9938, 0.5044, 0.6564], ["O", 0.6379, 0.7168, 0.7451], ["Hf", 0.8527, 0.9861, 0.6112], ["O", 0.5157, 0.6674, 0.8784], ["O", 0.2096, 0.5074, 0.6853], ["O", 0.6598, 0.3751, 0.9066], ["Si", 0.9251, 0.8419, 0.6956], ["Si", 0.2578, 0.5229, 0.5575], ["O", 0.2778, 0.7423, 0.4734], ["N", 0.7207, 0.7649, 0.8091], ["O", 0.2312, 0.7229, 0.9211], ["Si", 0.3224, 0.8328, 0.9276], ["O", 0.339, 0.7158, 0.6387], ["Si", 0.1958, 0.5929, 0.9052], ["Hf", 0.0911, 0.9004, 0.5507], ["Si", 0.2474, 0.0356, 0.8072], ["O", 0.3524, 0.3023, 0.6068], ["O", 0.896, 0.1487, 0.7923], ["O", 0.5689, 0.4258, 0.615], ["O", 0.6202, 0.8743, 0.8722], ["O", 0.963, 0.8775, 0.5877], ["O", 0.0564, 0.8655, 0.8928], ["O", 0.7342, 0.0052, 0.9691], ["Hf", 0.5208, 0.2118, 0.7213], ["N", 0.8645, 0.6099, 0.7616], ["O", 0.3367, 0.3533, 0.8303], ["O", 0.4188, 0.8025, 0.9613], ["Si", 0.825, 0.5702, 0.5568], ["Hf", 0.603, 0.9157, 0.5456], ["O", 0.9431, 0.4261, 0.4646], ["O", 0.883, 0.9499, 0.667], ["O", 0.5225, 0.4116, 0.522], ["Si", 0.3251, 0.3849, 0.9367], ["Si", 0.782, 0.7285, 0.7615], ["O", 0.7175, 0.2205, 0.8334], ["O", 0.3603, 0.3497, 0.9822], ["Si", 0.3757, 0.9377, 0.5927], ["O", 0.4274, 0.2122, 0.5235], ["O", 0.5496, 0.2101, 0.5975], ["Si", 0.1728, 0.9455, 0.7254], ["N", 0.3732, 0.3551, 0.4567], ["Hf", 0.7496, 0.0739, 0.486], ["O", 0.4639, 0.0511, 0.7085], ["Hf", 0.7933, 0.4724, 0.8935], ["Si", 0.8857, 0.3521, 0.5003], ["Si", 0.4862, 0.3123, 0.6241], ["O", 0.1474, 0.2262, 0.5762], ["O", 0.8389, 0.833, 0.7339], ["O", 0.3115, 0.2746, 0.7288], ["O", 0.1425, 0.3175, 0.6483], ["O", 0.246, 0.9112, 0.5778], ["Si", 0.9267, 0.8612, 0.9133], ["O", 0.5636, 0.2093, 0.7802], ["Si", 0.4998, 0.8039, 0.8632], ["Hf", 0.4523, 0.514, 0.8634], ["O", 0.1077, 0.3963, 0.8334], ["Hf", 0.5358, 0.5823, 0.5236], ["O", 0.9059, 0.04, 0.4666], ["O", 0.8336, 0.4453, 0.5339], ["O", 0.4832, 0.8015, 0.8136], ["O", 0.7576, 0.5481, 0.6487], ["Hf", 0.0695, 0.335, 0.8916], ["N", 0.3892, 0.603, 0.5619], ["O", 0.5115, 0.1966, 0.8839], ["O", 0.1641, 0.0853, 0.7129], ["Si", 0.7676, 0.7765, 0.504], ["O", 0.4907, 0.8249, 0.6867], ["O", 0.7907, 0.5252, 0.8376], ["N", 0.2721, 0.5533, 0.8624], ["O", 0.5483, 0.3983, 0.828], ["Hf", 0.3223, 0.4649, 0.7276], ["O", 0.8452, 0.6749, 0.525], ["O", 0.0822, 0.294, 0.7426], ["Si", 0.4014, 0.346, 0.5066], ["Si", 0.5653, 0.4573, 0.7837], ["O", 0.8542, 0.5225, 0.952], ["O", 0.2827, 0.8956, 0.7002], ["Si", 0.4094, 0.9421, 0.6848], ["O", 0.0722, 0.7939, 0.5055], ["O", 0.6313, 0.747, 0.5209], ["Si", 0.1565, 0.6871, 0.4909], ["Si", 0.8265, 0.5022, 0.7907], ["O", 0.3819, 0.0788, 0.81], ["O", 0.7274, 0.1506, 0.9077], ["Si", 0.0007, 0.5109, 0.9513], ["Hf", 0.1047, 0.031, 0.9], ["O", 0.2502, 0.5048, 0.7793], ["Si", 0.5852, 0.726, 0.7906], ["O", 0.0691, 0.0581, 0.5321]]}, "definitions": "The barrier for holes is the channel's valence edge less the insulator's, and that for electrons is the insulator's conduction edge less the channel's. By our own rule, the glass's valence edge passes over one filled level for every 20 anions, which in oxides usually puts it 0.2 to 0.7 eV under the highest, and with nitrogen can put it further. Its conduction edge passes over up to as many empty levels that are spread over fewer than ten atoms.", "run_times": ["r²SCAN and HSE06 on the channel's crystal in our DFT code (8 atoms): 41 s on 16 vCPUs (AMD EPYC).", "melt, quench and vibrations of the glass with PET-MAD, 6 runs (116 atoms): 943 to 2,788 s each on 4 vCPUs (AMD EPYC, Intel Xeon).", "r²SCAN relaxation of the glass in our DFT code, 6 runs (116 atoms): 164 to 532 s each on 16 vCPUs (AMD EPYC, Intel Xeon).", "levels of the glass in our DFT code, once with HSE06 and twice with dielectric-dependent PBE0, 6 runs (116 atoms): 365 to 622 s each on 16 vCPUs (AMD EPYC, Intel Xeon).", "melt and quench of the insulator on the channel with PET-MAD, 10 runs (245 atoms): 587 to 1,393 s each on 16 vCPUs (AMD EPYC, Intel Xeon).", "r²SCAN relaxation of the stack in our DFT code, 10 runs (245 atoms): 285 to 604 s each on 16 vCPUs (Intel Xeon)."]}